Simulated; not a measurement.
{"formula": "Cs3NaMnCl6", "space_group": "R-3c", "property": "relaxed structure and formation energy", "method": {"name": "r²SCAN+U+rVV10 (U = 1.7 eV on Mn)", "program": "dft", "known_error": "On oxides and halides with a U in our tests, it missed measured formation enthalpies by 0.03 eV per atom and volumes by 2% on average. Its competing phases and elements may have used any of our builds. Put on one zero, their energies agreed within 0.13 meV per atom in nine of ten, but about one magnetic run in fifty ended in another state."}, "notes": ["A learned potential took the relaxation's first steps, and DFT finished it. No distortion of lower symmetry was looked for, except any that an order of spins or orbitals brings, so the crystal may be unstable against one.", "The hull is built from a list of measured and predicted phases of these elements, in the same method. Most of those were relaxed by a learned potential and then loosely by DFT, which in a few left the potential's cell as it was.", "The energies of the metals with a U, and of O₂, F₂ and Cl₂, each have a shift that is fitted to measured formation enthalpies.", "The formation energy is relative to bcc Cs, bcc Na, Mn's fitted energy and Cl₂'s fitted energy.", "Our list of phases has no other structure of this formula, so none was compared.", "In our tests on five chlorides and bromides, the gap in r²SCAN with a U was up to 1.5 eV too narrow.", "r²SCAN+U+rVV10 can choose the wrong magnetic order, or give one to a crystal that really has none."], "caution": "Some of these results are doubtful; see the notes after them.", "structure": {"cell": {"a": 12.96, "c": 14.111}, "sites": [["Cs", "18e", 0.3755, 0, 0.25], ["Na", "6a", 0, 0, 0.25], ["Mn", "6b", 0, 0, 0], ["Cl", "36f", 0.0232, 0.1672, 0.389]], "relaxed_in": "r²SCAN+U+rVV10 (U = 1.7 eV on Mn)", "before_relaxation": {"source": "a guess, made by putting other elements into another crystal's structure, and relaxing or resizing it with learned potentials", "space_group": "R-3c", "cell": {"a": 13.103, "c": 14.292}, "sites": [["Cs", "18e", 0.3727, 0, 0.25], ["Na", "6a", 0, 0, 0.25], ["Mn", "6b", 0, 0, 0], ["Cl", "36f", 0.0207, 0.1647, 0.3906]]}}, "values": {"formation_energy_eV_per_atom": -2.11, "energy_above_hull_meV_per_atom": 4, "band_gap_eV": 4.68, "gap_is_direct": false, "least_direct_gap_eV": 4.79, "density_g_per_cm3": 3.35, "volume_Å3_per_atom": 31.1, "magnetic_order": "antiferromagnetic", "kind_of_order_is_decided_in_this_method": false, "net_moment_μB_per_formula_unit": 0.0, "dimensions_of_bonding": 3, "is_polar": false, "nearest_neighbours_Å": {"Mn–Cl": 2.57, "Na–Cl": 2.83, "Cs–Cl": 3.42}, "neighbours": {"Cs": "8 Cl at 3.42 to 3.57 Å", "Na": "6 Cl at 2.83 Å [distorted NaCl₆ trigonal prism]", "Mn": "6 Cl at 2.57 Å [MnCl₆ octahedron, angles 87 to 93°]", "Cl": "1 Mn at 2.57 Å, 1 Na at 2.83 Å and 4 Cs at 3.42 to 3.57 Å"}, "shortest_distances_of_other_pairs_Å": {"Na–Mn": 3.53}, "lowest_mixture_of_other_formulas": [{"formula": "Cs2MnCl4", "space_group": "I4/mmm", "share_of_atoms": 0.636, "formation_energy_eV_per_atom": -2.071, "structure_is_from": "the Materials Project"}, {"formula": "CsCl", "space_group": "Pm-3m", "share_of_atoms": 0.182, "formation_energy_eV_per_atom": -2.285, "structure_is_from": "the Materials Project"}, {"formula": "NaCl", "space_group": "Fm-3m", "share_of_atoms": 0.182, "formation_energy_eV_per_atom": -2.091, "structure_is_from": "the Materials Project"}], "energy_above_that_mixture_meV_per_atom": 4}, "notes_on_the_results": {"notes": ["Through its 6 Cl, Na shares faces with 2 Mn. Through its 6 Cl, Mn shares faces with 2 Na. That count leaves out Cs.", "The relaxed crystal is itself among the listed phases, one built by analogy with a form of K₃NaMnCl₆.", "The magnetic order is undecided, since the lowest states are too close to rank with confidence. The spins lie 7.1 Å or more apart and hardly couple, so they would be paramagnetic at all but the lowest temperatures.", "The gap depends on the order: in r²SCAN+U+rVV10 and on the same k-points, another state, with a net moment of 5.0 μB per formula unit, has a gap that is 0.15 eV narrower.", "Occupations of the d shells' natural orbitals, out of 1 for each spin, with U = 1.7 eV on Mn: Mn, majority 1.00 × 5 and minority 0.09 × 2, 0.02 × 3.", "The band gap is indirect, from the zone-boundary point k = (0.5, 0.5, 0) to Γ. The least direct gap lies at Γ. Here k is in the reciprocal axes of the conventional cell."]}, "run_times": {"relaxation_and_ground_state": ["The learned potential PET-OMat, first guess at the structure, which DFT may not use (22 atoms): 8 s on 4 vCPUs (Intel Xeon).", "r²SCAN+U+rVV10 single point, 8 runs (spin-polarised): from 5 s (22 atoms, 3×3×3 k-mesh, light settings) to 33 s (22 atoms, 54 k-points) on 16 vCPUs, summing to 2.0 min.", "r²SCAN+U+rVV10 single point (22 atoms, 16 k-points, spin-polarised, light settings): 38 s on 4 vCPUs (Intel Xeon).", "r²SCAN+U+rVV10 relaxation (22 atoms, 3×3×3 k-mesh, spin-polarised, 5 steps): 26 s on 16 vCPUs (Intel Xeon).", "r²SCAN+U+rVV10 single point with band energies, 2 runs (22 atoms, 54 k-points, spin-polarised): 26 s (bands at 12 k-points) and 88 s (bands at 35 k-points) on 16 vCPUs (Intel Xeon).", "Together these used 72 vCPU-minutes."]}}